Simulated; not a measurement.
{"formula": "NaBi", "space_group": "P4/mmm", "property": "electric field gradients and quadrupole couplings", "method": {"name": "r²SCAN+rVV10", "program": "dft", "known_error": "In our tests on 74 crystals, 83 quadrupole couplings of various elements lay typically 10% from the measured ones, and within 25% four times in five, though small ones can be far off."}, "notes": ["The gradients are for atoms at rest. Vzz is the tensor's principal value of largest size. A coupling is the size of eQVzz/h, for the isotope's tabulated quadrupole moment Q (Stone, IAEA, INDC(NDS)-0833, 2021, and for Bi arXiv:2503.19488). The gradients are calculated with harder PAW data than usual, which can change the gradients at elements other than Bi by about a tenth.", "Spin–orbit coupling is left out, which can move the gradients at and beside Bi. In our tests it moved some heavy elements' by next to nothing, and Bi's in Bi₂Se₃ by over half."], "caution": "Some of these results are doubtful; see the notes after them.", "structure": {"cell": {"a": 3.388, "c": 4.833}, "sites": [["Na", "1a", 0, 0, 0], ["Bi", "1d", 0.5, 0.5, 0.5]], "relaxed_in": "r²SCAN+rVV10", "starting_structure": "a calculated one from the Materials Project"}, "values": {"sites": {"Na": {"Vzz_1e21_V_per_m2": -0.37, "asymmetry": 0.0, "isotope": "23Na", "quadrupole_coupling_size_MHz": 0.921, "highest_NQR_line_MHz": 0.46}, "Bi": {"Vzz_1e21_V_per_m2": -77.9, "asymmetry": 0.0, "Vzz_axis": "along c", "isotope": "209Bi", "quadrupole_coupling_size_MHz": 795, "highest_NQR_line_MHz": 132}}}, "ground_state": {"method": "r²SCAN+rVV10", "program": "dft", "energy_above_hull_meV_per_atom": 0, "magnetic_order": "none"}, "notes_on_the_results": {"notes": ["By Löwdin's projections, Bi's p orbital along the axis of Vzz holds 1.57 electrons, and the two across it 1.08 each on average. These counts move charge from anions to cations, so they compare only between sites with like neighbours, and to about 0.03 electron. In our tests such counts followed large changes of a gradient, but not always those of about 10%.", "At Na, a coarser mesh of k-points may change the gradient by up to a quarter, or by 0.04 × 10²¹ V/m² where it is small.", "The remaining notes are on the crystal's structure and ground state.", "Learned potentials relaxed some other structures of this formula and put them higher, and DFT didn't calculate them, so one may still be lower."]}, "run_times": {"this_property": ["r²SCAN+rVV10 single point with electric field gradients (2 atoms, 17,986 k-points, 800 eV cutoff): 19 s on 16 vCPUs (AMD EPYC).", "r²SCAN+rVV10 single point with electric field gradients (2 atoms, 6,936 k-points, 800 eV cutoff): 30 s on 4 vCPUs (AMD EPYC).", "r²SCAN+rVV10 single point (2 atoms, 3,872 k-points): 7 s on 4 vCPUs (AMD EPYC).", "Together these used 7.5 vCPU-minutes."]}}